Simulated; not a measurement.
{"formula": "CsCuZrS3", "space_group": "Cmcm", "property": "the gap and the moments in a hybrid functional", "method": {"name": "a hybrid functional, starting from the crystal as relaxed in r²SCAN", "program": "dft", "settings": {"hybrid": "B3LYP"}, "run_in": "B3LYP", "as_run": ["The DFT code calculated the crystal as relaxed in r²SCAN, with no atom moved, in B3LYP, which has 20% exact exchange at every range, with parameters fitted to molecules."], "in_general": "Bands and any moments are made self-consistent in the hybrid from the ground state's magnetic order, with atoms held and without spin–orbit coupling. The less a crystal screens, the more exact exchange it needs. In our tests against 125 nonmagnetic solids' measured gaps, HSE06 was mostly nearer where PBE0 gave under 5 eV, which averaged 0.5 too wide. PBE0 was nearer above. Beyond 6.5 eV both fell short. The DFT code gives the levels and the moments, and our own scripts find the band edges among them."}, "notes": ["The DFT code calculated the crystal as relaxed in r²SCAN, with no atom moved, in B3LYP, which has 20% exact exchange at every range, with parameters fitted to molecules."], "structure": {"cell": {"a": 3.786, "b": 15.514, "c": 9.86}, "sites": [["Cs", "4c", 0, 0.258, 0.25], ["Cu", "4c", 0, 0.5338, 0.25], ["Zr", "4a", 0, 0, 0], ["S", "4c", 0, 0.9459, 0.25], ["S", "8f", 0, 0.3901, 0.5521]], "relaxed_in": "r²SCAN", "starting_structure": "a calculated one from the Alexandria database"}, "values": {"band_gap_by_B3LYP_in_eV": 1.91}, "notes_on_the_results": {"notes": ["Band gap (B3LYP): 1.91 eV, direct, at Γ. r²SCAN's own gap is 0.87 eV, and direct."]}, "run_times": {"this_calculation": ["B3LYP single point (12 atoms, 81 k-points): 22 s on 16 vCPUs (AMD EPYC).", "B3LYP single point with band energies (12 atoms, 81 k-points, bands at 5 k-points): 35 s on 16 vCPUs (AMD EPYC).", "Together these used 15 vCPU-minutes."]}}